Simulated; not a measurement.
{"material": "amorphous SiO₂/largely crystalline HfO₂ with an oxide layer of 75% Sn and 25% Nd", "family": "dipole layers between amorphous silica and largely crystalline hafnia", "design": {"dopant": "Sn", "codopant": "Nd", "share": 25}, "added_cations_1e14_per_cm2": {"Nd": 1.81, "Sn": 5.44}, "method": "Learned potentials made this structure. NEP89 quenched the two films, and PET-MAD relaxed them, and then, with every mass set to 25 u, melted the middle of the stack at 5000 K, held it at 3200 K for 4.5 ps, cooled it to 1400 K in 9 ps and then to 100 K, and relaxed it. r²SCAN in our DFT code at 500 eV (PAW, Γ point, dipole correction) then relaxed it for up to 12 steps, towards 0.12 eV/Å. Atoms tagged 0 stayed where the potentials put them, and those tagged 2 moved as one body. The undoped stacks' and crystalline oxides' values were calculated beforehand in our DFT code, with the same PAW files. A threshold shift is the vacuum step of a blank, which is the same stack with a layer of HfO₂, less this stack's. The learned potential is poor for open 4f shells, so it melted La in place of Nd, and only the DFT relaxation tells the two apart. There Nd is trivalent, with its 4f electrons held in the core, so their levels are left out of the gap.", "check_against_measurements": "This method missed its check: for six elements, differences between mean shifts were 0.32 V off, where 0.25 was allowed and predicting no change gives 0.44. That supports a large change's direction, and not its size. The other quantities are unchecked. No measured shift was compared for Nd. No measured shift was compared for Sn.", "limits": "There is no silicon channel, gate metal or fixed charge, and the layer was put at the interface by hand. The potentials have no explicit long-range electrostatics. PET-MAD's energies favour large dipoles more than r²SCAN's do, so it probably exaggerates differences between layers. The slab's free faces can set its gap. The melt's height is fixed by an assumed volume for each oxide, which the added thickness mostly repeats.", "note": "This is one small glass. Its step scatters from glass to glass by 0.6 to 1.2 V, depending on the layer, so only the mean of many is a prediction. A state's shares are as our DFT code divides it among the atoms, and another division would give other shares.", "caution": "Some of these results are doubtful; see the notes after them.", "zero_of_the_shifts": "The blank only adds HfO₂ to HfO₂, which should shift nothing, yet its vacuum step lies 0.26 ± 0.05 V from that of the stack with no layer, for an unknown cause. So the zero of these shifts is unsure by about that much, and those from the blank were mostly more negative than the measured ones. This layer's mean shift is negative from the blank and positive from the stack with no layer, so the calculation doesn't show which way it moves a threshold.", "threshold_shift_of_all_cells_V": {"mean": -0.174, "standard_error": 0.07, "cells": 122, "mean_from_the_stack_with_no_layer": 0.072}, "r2SCAN": {"vacuum_step_hafnia_less_silica_eV": 0.203, "slab_gap_eV": 3.444, "highest_filled_state_shares": {"O": 0.96, "Si": 0.0, "Hf": 0.04, "Nd": 0.0, "Sn": 0.0}, "lowest_empty_state_shares": {"O": 0.58, "Si": 0.07, "Hf": 0.1, "Nd": 0.01, "Sn": 0.24}, "threshold_shift_V": -1.994, "largest_force_left_eV_per_angstrom": 0.164, "dopants": {"Nd": {"effective_coordination_number": 5.6, "oxygen_bond_angstrom": 2.399, "share_of_its_oxygens_on_Si": 0.38, "share_of_its_oxygens_on_Hf": 0.62}, "Sn": {"effective_coordination_number": 4.95, "oxygen_bond_angstrom": 2.019, "share_of_its_oxygens_on_Si": 0.31, "share_of_its_oxygens_on_Hf": 0.62}}, "Si_O_Si_bridges": 41, "oxygens_on_one_Si": 13, "O_O_bonds": 0}, "structure_from_the_learned_potentials": {"cell_angstrom": [10.5, 10.5, 29.0], "elements": "O O Si O Si O Si O O O O Si O Si O O Si O O O O O O Si O O O O Si O O O Si Si Si O O Si O O Si O Si O O Si Si O O Si O Si Si O Si Si O O O O O O O O O O O Si O O Si Si Hf O O Hf O Hf Hf O O O O O O Hf O Hf O O O O O Hf Hf O Hf Hf O O Hf Hf O O Hf Hf Hf O O Hf O Hf O O O O O O Hf Hf O O O Hf O Hf O O O O O O O O O O O O Hf O O O Hf Hf Nd Sn O O O O Sn O O O Sn O O Sn Nd Sn O O O Sn O O O", "tags": "11100011000100101010111111001111011110100100110001010000101110011011010122222211221222221121222212211121121121211122221212121121112111112112112111111111111111111111111", "positions_angstrom": [[7.885, 3.085, 10.164], [0.657, 7.288, 9.624], [1.168, 3.222, 12.749], [10.055, 2.446, 8.84], [4.059, 4.326, 5.89], [10.076, 6.903, 7.681], [2.359, 8.209, 14.621], [8.376, 1.546, 12.299], [9.13, 8.247, 5.803], [6.52, 6.773, 7.644], [8.006, 0.011, 5.735], [4.255, 8.726, 10.372], [5.602, 4.932, 5.824], [1.937, 6.441, 5.582], [9.48, 7.216, 11.515], [5.473, 0.71, 6.472], [6.172, 5.101, 11.897], [7.048, 4.171, 7.876], [7.305, 5.774, 12.857], [9.766, 10.467, 7.588], [8.974, 0.356, 10.055], [5.561, 8.018, 9.733], [3.529, 9.665, 9.239], [3.008, 0.693, 9.281], [3.414, 5.432, 9.986], [6.517, 5.294, 10.305], [3.003, 5.303, 5.044], [2.064, 6.485, 7.207], [8.802, 0.1, 11.648], [6.325, 3.489, 12.194], [1.781, 3.539, 9.06], [4.783, 5.706, 12.428], [3.913, 1.186, 6.316], [9.492, 6.925, 9.922], [7.649, 4.496, 9.424], [4.729, 9.686, 11.586], [7.684, 10.084, 15.919], [9.46, 9.825, 6.098], [9.028, 5.383, 9.542], [7.665, 1.368, 7.929], [1.809, 9.397, 5.839], [8.262, 7.854, 9.368], [6.841, 5.403, 6.821], [6.835, 9.361, 7.848], [7.773, 9.355, 12.126], [0.807, 2.466, 9.835], [6.793, 7.977, 8.703], [0.389, 10.054, 5.314], [3.007, 0.001, 5.607], [4.803, 0.81, 11.617], [3.948, 2.685, 5.597], [2.92, 4.58, 8.82], [1.074, 7.456, 8.042], [0.328, 6.162, 5.277], [9.141, 1.09, 8.604], [9.542, 6.713, 6.155], [0.202, 3.538, 14.025], [3.537, 4.511, 7.37], [3.816, 1.457, 10.475], [6.254, 1.185, 11.012], [0.402, 2.915, 11.31], [3.166, 1.264, 7.762], [1.465, 8.93, 7.402], [6.366, 3.639, 17.973], [4.679, 1.017, 15.907], [2.218, 7.992, 5.077], [10.077, 9.766, 12.278], [7.234, 2.376, 11.468], [8.254, 5.712, 6.041], [1.473, 0.988, 9.704], [6.946, 0.243, 6.978], [9.121, 8.404, 12.571], [9.892, 8.828, 23.519], [2.888, 2.331, 21.95], [8.137, 4.735, 23.946], [8.141, 0.921, 22.431], [9.886, 2.333, 21.947], [4.639, 0.921, 22.434], [4.655, 3.088, 16.349], [8.165, 1.061, 20.381], [2.889, 7.579, 21.934], [1.14, 9.973, 23.951], [7.922, 8.866, 19.32], [8.143, 9.977, 23.952], [9.89, 5.052, 22.131], [6.391, 8.83, 23.523], [6.389, 10.306, 22.142], [1.142, 6.167, 22.414], [6.005, 6.614, 18.198], [5.91, 3.82, 15.039], [4.637, 9.976, 23.956], [9.706, 8.558, 17.485], [9.895, 7.579, 21.931], [2.891, 3.584, 23.532], [6.39, 3.588, 23.527], [8.138, 2.291, 23.903], [2.994, 2.482, 19.862], [9.888, 3.585, 23.529], [9.892, 10.306, 22.135], [3.249, 9.533, 14.327], [4.553, 0.101, 18.149], [3.04, 1.063, 14.521], [4.641, 2.289, 23.907], [3.752, 2.072, 18.038], [6.291, 7.758, 19.886], [1.14, 0.92, 22.429], [9.952, 2.023, 19.797], [1.071, 6.501, 20.2], [1.14, 7.531, 23.889], [9.684, 7.558, 19.574], [1.14, 4.729, 23.947], [1.355, 5.263, 18.531], [1.267, 1.033, 16.058], [2.655, 9.846, 18.206], [6.39, 5.052, 22.126], [8.143, 7.537, 23.885], [6.385, 2.332, 21.947], [2.892, 5.049, 22.133], [2.653, 8.202, 19.766], [8.141, 6.17, 22.412], [5.045, 9.053, 16.914], [4.642, 4.734, 23.948], [5.004, 3.499, 20.233], [2.89, 8.828, 23.522], [4.274, 5.031, 17.026], [8.394, 4.374, 17.732], [1.136, 2.286, 23.904], [4.689, 6.417, 20.362], [9.764, 5.934, 18.289], [9.851, 0.655, 18.215], [6.392, 7.582, 21.933], [1.076, 4.927, 16.56], [2.832, 6.98, 18.23], [6.527, 0.773, 18.318], [8.03, 6.532, 20.314], [9.471, 3.097, 16.805], [4.644, 7.536, 23.885], [4.649, 8.963, 19.608], [6.578, 2.268, 19.762], [2.89, 10.304, 22.138], [8.366, 3.403, 19.536], [4.567, 1.054, 20.222], [4.64, 6.168, 22.412], [0.842, 9.916, 17.386], [10.127, 6.865, 15.731], [4.488, 7.111, 16.801], [2.886, 2.981, 15.41], [1.159, 8.736, 15.661], [3.119, 7.776, 10.915], [2.97, 4.429, 19.304], [8.158, 10.116, 17.782], [0.777, 8.917, 19.46], [1.815, 7.357, 13.33], [5.827, 7.205, 15.221], [2.91, 6.193, 12.009], [8.999, 7.839, 14.044], [1.943, 1.846, 13.092], [0.791, 3.046, 15.873], [5.963, 9.628, 14.698], [6.723, 5.551, 14.717], [1.293, 1.25, 20.32], [3.111, 7.056, 15.434], [2.094, 4.498, 12.416], [4.912, 4.987, 18.957], [4.62, 1.162, 13.172], [8.156, 5.56, 16.06], [0.701, 3.448, 19.083]]}, "structure_after_r2SCAN": {"cell_angstrom": [10.5, 10.5, 29.0], "elements": "O O Si O Si O Si O O O O Si O Si O O Si O O O O O O Si O O O O Si O O O Si Si Si O O Si O O Si O Si O O Si Si O O Si O Si Si O Si Si O O O O O O O O O O O Si O O Si Si Hf O O Hf O Hf Hf O O O O O O Hf O Hf O O O O O Hf Hf O Hf Hf O O Hf Hf O O Hf Hf Hf O O Hf O Hf O O O O O O Hf Hf O O O Hf O Hf O O O O O O O O O O O O Hf O O O Hf Hf Nd Sn O O O O Sn O O O Sn O O Sn Nd Sn O O O Sn O O O", "tags": "11100011000100101010111111001111011110100100110001010000101110011011010122222211221222221121222212211121121121211122221212121121112111112112112111111111111111111111111", "positions_angstrom": [[8.069, 3.163, 10.169], [0.682, 7.314, 9.609], [1.31, 3.321, 12.669], [10.055, 2.446, 8.84], [4.059, 4.326, 5.89], [10.076, 6.903, 7.681], [2.87, 8.495, 14.474], [8.449, 1.54, 12.314], [9.13, 8.247, 5.803], [6.52, 6.773, 7.644], [8.006, 0.011, 5.735], [4.335, 8.803, 10.374], [5.602, 4.932, 5.824], [1.937, 6.441, 5.582], [9.568, 7.247, 11.447], [5.473, 0.71, 6.472], [6.204, 5.124, 11.855], [7.048, 4.171, 7.876], [7.356, 6.055, 12.498], [9.766, 10.467, 7.588], [9.037, 0.348, 10.057], [5.556, 7.982, 9.716], [3.552, 9.687, 9.238], [3.049, 0.72, 9.28], [3.298, 5.663, 9.889], [6.429, 5.206, 10.22], [3.003, 5.303, 5.044], [2.064, 6.485, 7.207], [8.908, 0.118, 11.653], [6.56, 3.561, 12.237], [1.792, 3.582, 9.087], [4.752, 5.562, 12.363], [3.913, 1.186, 6.316], [9.511, 6.952, 9.865], [7.654, 4.514, 9.405], [4.977, 9.816, 11.446], [8.32, 10.408, 15.601], [9.46, 9.825, 6.098], [9.008, 5.434, 9.495], [7.665, 1.368, 7.929], [1.809, 9.397, 5.839], [8.269, 7.892, 9.358], [6.841, 5.403, 6.821], [6.835, 9.361, 7.848], [7.877, 9.384, 12.181], [0.824, 2.478, 9.83], [6.793, 7.977, 8.703], [0.389, 10.054, 5.314], [3.007, 0.001, 5.607], [5.022, 0.927, 11.442], [3.948, 2.685, 5.597], [2.882, 4.674, 8.802], [1.074, 7.456, 8.042], [0.328, 6.162, 5.277], [9.141, 1.09, 8.604], [9.542, 6.713, 6.155], [0.465, 3.506, 14.037], [3.537, 4.511, 7.37], [3.935, 1.523, 10.377], [6.429, 1.342, 10.781], [0.436, 2.857, 11.332], [3.166, 1.264, 7.762], [1.465, 8.93, 7.402], [7.03, 4.044, 17.726], [5.256, 1.406, 15.605], [2.218, 7.992, 5.077], [10.183, 9.763, 12.258], [7.392, 2.448, 11.442], [8.254, 5.712, 6.041], [1.523, 1.015, 9.719], [6.946, 0.243, 6.978], [9.232, 8.401, 12.513], [10.582, 9.2, 23.176], [3.579, 2.702, 21.608], [8.828, 5.106, 23.603], [8.831, 1.292, 22.088], [10.577, 2.705, 21.605], [5.33, 1.292, 22.091], [5.266, 3.531, 16.006], [8.856, 1.453, 20.027], [3.579, 7.95, 21.591], [1.83, 10.344, 23.608], [8.575, 9.258, 19.04], [8.834, 10.349, 23.609], [10.581, 5.423, 21.788], [7.081, 9.201, 23.18], [7.079, 10.677, 21.799], [1.832, 6.538, 22.071], [6.676, 6.952, 17.863], [6.54, 4.45, 14.855], [5.327, 10.348, 23.614], [10.326, 8.881, 17.268], [10.586, 7.951, 21.588], [3.581, 3.956, 23.189], [7.08, 3.959, 23.184], [8.828, 2.663, 23.56], [3.617, 2.901, 19.531], [10.579, 3.957, 23.187], [10.582, 10.677, 21.792], [3.591, 9.876, 14.056], [5.211, 0.526, 17.873], [3.495, 1.4, 14.371], [5.332, 2.661, 23.564], [4.472, 2.531, 17.741], [6.985, 8.123, 19.554], [1.83, 1.291, 22.087], [10.612, 2.445, 19.421], [1.755, 6.834, 19.863], [1.83, 7.902, 23.547], [10.375, 7.914, 19.289], [1.831, 5.1, 23.604], [2.113, 5.665, 18.184], [1.905, 1.357, 15.92], [3.331, 10.293, 18.058], [7.08, 5.424, 21.783], [8.833, 7.908, 23.542], [7.076, 2.703, 21.604], [3.582, 5.421, 21.79], [3.407, 8.582, 19.479], [8.831, 6.541, 22.069], [5.568, 9.442, 16.61], [5.332, 5.105, 23.605], [5.667, 3.882, 19.966], [3.58, 9.199, 23.179], [4.78, 5.39, 16.814], [9.002, 4.817, 17.586], [1.826, 2.658, 23.561], [5.338, 6.835, 20.019], [10.509, 6.299, 17.988], [10.486, 0.971, 17.945], [7.082, 7.954, 21.59], [1.67, 5.34, 16.193], [3.487, 7.408, 17.881], [7.2, 1.164, 17.975], [8.709, 6.863, 19.942], [10.094, 3.424, 16.845], [5.334, 7.907, 23.542], [5.374, 9.344, 19.282], [7.234, 2.647, 19.466], [3.58, 10.675, 21.795], [9.038, 3.852, 19.368], [5.259, 1.438, 19.884], [5.331, 6.54, 22.07], [1.5, 10.233, 17.273], [10.767, 7.18, 15.576], [5.149, 7.461, 16.49], [3.433, 3.364, 15.171], [1.833, 8.956, 15.667], [3.216, 7.964, 11.097], [3.633, 4.875, 19.144], [8.792, 10.472, 17.464], [1.476, 9.262, 19.214], [1.975, 7.536, 13.451], [6.527, 7.673, 14.989], [2.968, 6.311, 12.046], [9.156, 7.695, 13.942], [2.388, 2.144, 12.905], [1.354, 3.368, 15.826], [6.442, 10.048, 14.517], [7.54, 6.114, 14.434], [1.923, 1.649, 19.99], [3.885, 7.391, 15.006], [1.841, 4.779, 12.203], [5.572, 5.346, 18.683], [5.036, 1.354, 12.98], [8.878, 5.831, 15.826], [1.574, 3.709, 18.562]]}, "notes_on_the_results": {"known_limit": "Where our DFT code holds a lanthanide's 4f shell in the core, it uses pslibrary's PAW files with an added f projector. That projector was set by agreement with VASP, so a repeat in VASP isn't wholly independent. "}, "run_times": ["melt and quench of 2 cells with the learned potential PET-MAD, 64 runs (167 atoms): 2,183 to 5,127 s each on 4 vCPUs (AMD EPYC, Intel Xeon).", "r²SCAN relaxation in our DFT code, 128 runs (167 atoms): 126 to 1,354 s each on 16 vCPUs (AMD EPYC, Intel Xeon).", "HSE06 single point in our DFT code, 3 runs (167 atoms): 932 to 1,155 s each on 16 vCPUs (Intel Xeon)."]}